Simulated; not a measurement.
{"formula": "BaSb2O6", "space_group": "P-31m", "property": "point defect", "of": {"defect": "interstitial H"}, "method": {"name": "DD-RSH-CAM supercell at one k-point, with the atoms held where r²SCAN left them after a search in PBEsol, and corrected for its size", "program": "Our DFT code for the hybrid's energies, with VASP 6.6.1 for the search and the defect's orbitals, our DFT code for the band gap and the permittivities, and pydefect 0.10.1 for the correction", "known_error": "This sort of defect wasn't checked systematically, but donors' levels deeper than 0.1 eV were 0.4 eV from measured ones on average, and anion vacancies' 0.2 eV. Those checks against measurement, and any on this hybrid's levels in the notes, took its energies from VASP, and weren't repeated with our DFT code's, which are used here."}, "notes": ["Charges from +1 to −1 were calculated, in a supercell of 72 atoms whose images lie 10.6 Å apart. There, at one mean-value k-point, away from Γ, VASP relaxed ten defect structures with PBEsol, and then, with r²SCAN, the best at each charge that the defect held. A relaxation stops, often at its first step in the second functional, once it is predicted to gain under 4 meV more in the first or 8 meV in the second, and that gain is counted. One that runs out of steps may have up to 50 meV left. The size correction (after Kumagai and Oba) uses a static permittivity of 7.7 to 10.1 by axis.", "Only its likeliest places were calculated, so a lower one may have been missed. Only the nearest neighbours are listed, so longer bonds may be left out.", "The remaining notes are on the crystal's structure and ground state.", "The gap in r²SCAN is typically 20 to 30% too narrow, by our tests."], "caution": "Some of these results are doubtful; see the notes after them.", "structure": {"cell": {"a": 5.323, "c": 5.808}, "sites": [["Ba", "1a", 0, 0, 0], ["Sb", "2d", "1/3", "2/3", 0.5], ["O", "6k", 0.3851, 0, 0.6928]], "relaxed_in": "r²SCAN", "starting_structure": "a measured one from the Crystallography Open Database"}, "values": {"host_band_gap_eV": 6.8, "stable_charges": [1, 0, -1], "further_charges_may_be_stable": true, "transition_levels": [{"charges": "+1/0", "above_valence_band_eV": 6.17, "below_conduction_band_eV": 0.63}, {"charges": "0/-1", "above_valence_band_eV": 6.73, "below_conduction_band_eV": 0.07}]}, "ground_state": {"method": "r²SCAN", "program": "our DFT code", "energy_above_hull_meV_per_atom": 0, "magnetic_order": "none"}, "notes_on_the_results": {"notes": ["VASP then ran DD-RSH-CAM on four of the defect's structures and on the perfect cell, with the atoms held. Those are the states that were stable in r²SCAN or might become so, and the hybrid hasn't tested any other charge. The valence-band top is the perfect cell's highest level, moved by r²SCAN's step from its k-point to the true top, and the gap of 6.8 eV is DD-RSH-CAM's by our DFT code. These values leave out spin–orbit coupling, which hardly changes the ground state's gap. DD-RSH-CAM's share of exact exchange falls from 100% at short range to 31% at long range, which is the inverse of the crystal's electronic permittivity, and is half way between at 0.3 Å. Our DFT code then ran each of VASP's DD-RSH-CAM supercells again, with its own PAW files, starting from VASP's spins, and sought no other spin. The hybrid's energies and forces, the potentials for its size corrections and the perfect cell's levels are all our DFT code's. VASP's runs give only the shapes and heights of the defect's orbitals, which decide whether a state counts, and the atoms' shares of the spin.", "As the Fermi level rises through the gap, the defect's charge goes from +1 to 0, then −1. (+1/0) lies 6.17 eV above the valence-band top and 0.63 eV below the conduction-band bottom. (0/−1) lies 6.73 eV above the valence-band top and 0.07 eV below the conduction-band bottom.", "Counting from the valence-band top, the study from r²SCAN's energies, in HSE06's gap of 4.8 eV, has (+1/0) at 3.84 eV. That puts (+1/0) 0.99 eV below HSE06's conduction-band bottom. That study's energy at a charge of 0 isn't plain r²SCAN's, whose self-interaction tends to spread a carrier. The trapped electron's energy is taken from its orbital, as calculated in the same structure without that carrier. Not all of that study's levels are settled.", "At a charge of +1, it has 1 O at 0.99 Å. At a charge of 0, with one unpaired electron and 66% of the atoms' spin on one Sb and two O, it has 1 O at 0.97 Å. At a charge of −1, it has 1 Sb at 1.74 Å.", "At a charge of −1, DD-RSH-CAM leaves a force of 0.9 eV/Å, net of any in the perfect cell, on an atom, so that state might gain up to some tenths of an eV by relaxing. With self-interaction taken out, the study in r²SCAN traps an electron 0.99 eV from the conduction-band bottom, at a charge of 0. Methods can differ by half an eV or more on such a carrier, even on one structure.", "No starting structure put a second electron into the first one's distortion, so a state with two may lie lower than any here, which would deepen its level or add one.", "The level (0/−1) lies so near the conduction-band bottom that the charge −1 may not be stable. In our tests on nine oxides of Zn, Cd or main-group metals, DD-RSH-CAM's gap was always wider than the measured one, by 0.7 eV on average. So this gap may be too wide, and levels may lie nearer one edge or both than is given.", "The remaining notes are on the crystal's structure and ground state.", "Learned potentials relaxed some other structures of this formula and put them higher, and DFT didn't calculate them, so one may still be lower."]}, "run_times": {"this_property": ["Our DFT code, r²SCAN DFPT permittivity and Born charges with their ground state (9 atoms, 81 k-points, further k-points of its own for the field's response): 17 s on 4 vCPUs (AMD EPYC).", "Our DFT code, RPA@r²SCAN dielectric matrix at one q-point with its ground state (9 atoms, 3 k-points, 1,279 empty bands, 150 eV screening cutoff): 12 s on 16 vCPUs (AMD EPYC).", "Our DFT code, DD-RSH-CAM single point (9 atoms, 4×4×4 k-mesh): 19 s on 16 vCPUs (AMD EPYC).", "Our DFT code, DD-RSH-CAM's screened stand-in single point with band energies (9 atoms, 4×4×4 k-mesh, bands at 2 k-points): 26 s on 16 vCPUs (AMD EPYC).", "Our DFT code, r²SCAN single point (9 atoms, 81 k-points): 6 s on 4 vCPUs (AMD EPYC).", "Our DFT code, HSE06 single point with band energies (9 atoms, 4×4×4 k-mesh, bands at 2 k-points): 26 s on 16 vCPUs (AMD EPYC).", "Our DFT code, r²SCAN single point with band energies (9 atoms, 180 k-points, bands at 4 k-points): 10 s on 4 vCPUs (AMD EPYC).", "Our DFT code, r²SCAN DFPT Γ-point phonons, permittivity and Born charges with their ground state (9 atoms, 81 k-points, further k-points of its own for the field's response): 18 s on 16 vCPUs (AMD EPYC).", "pydefect, finite-size charge corrections, 18 runs: 2 to 4 s each on 4 vCPUs (AMD EPYC), summing to 52 s.", "Our DFT code, DD-RSH-CAM single point of a supercell, 5 runs (1 k-point): from 7.5 min (73 atoms) to 22 min (73 atoms, spin-polarised) on 4 vCPUs (Intel Xeon), summing to 74 min.", "Its runs, timed or not, include those on the perfect crystal, and the semilocal search for the defect's structures."]}}